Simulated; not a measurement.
{"formula": "BaSr2Mn2Si4O14", "space_group": "C2", "property": "surface energy and band edges", "of": {"face": "(0 1 0)", "terminations": ["Sr2MnO2, with 2 O at 0.19 Å beneath it as cut", "2 O, with Si2O2 at 0.43 Å beneath it as cut"]}, "method": {"name": "r²SCAN+U (U = 1.7 eV on Mn) on a slab, with HSE06 for the band edges that are marked so", "program": "dft"}, "notes": ["The cut breaks 7.9 Sr–O (2.57 to 2.70 Å), 5.3 Ba–O (2.72 to 3.02 Å), 2.6 Mn–O (2.14 Å) and 2.6 Si–O (1.67 Å) bonds per nm², for the two new faces together.", "The slab's two sides differ, so its energy and stress are their means, and any pair of numbers is in the order of the terminations.", "The slab is bare and stoichiometric. A learned potential (PET-OMat) chose its cut and starting positions, from which r²SCAN+U relaxed it, with its middle held.", "The remaining notes are on the crystal's structure and ground state.", "In our tests on oxides, the gap in r²SCAN with a U missed measured ones by 0.5 eV on average, and was about as often too wide as too narrow.", "r²SCAN+U can choose the wrong magnetic order, or give one to a crystal that really has none."], "caution": "Some of these results are doubtful; see the notes after them.", "structure": {"cell": {"a": 14.665, "b": 7.789, "c": 5.165, "beta": 93.33}, "sites": [["Ba", "2a", 0, 0.0032, 0], ["Sr", "4c", 0.2039, 0.3246, 0.9814], ["Mn", "2a", 0, 0.53, 0], ["Mn", "2b", 0, 0.3366, 0.5], ["Si", "4c", 0.1309, 0.6532, 0.462], ["Si", "4c", 0.1742, 0.0303, 0.5141], ["O", "4c", 0.0599, 0.3533, 0.1929], ["O", "4c", 0.0621, 0.7055, 0.221], ["O", "4c", 0.0966, 0.146, 0.6347], ["O", "4c", 0.099, 0.5141, 0.6688], ["O", "4c", 0.1623, 0.8306, 0.6236], ["O", "4c", 0.184, 0.0348, 0.2088], ["O", "4c", 0.2272, 0.5886, 0.3301]], "relaxed_in": "r²SCAN+U (U = 1.7 eV on Mn)", "starting_structure": "a measured one from the Crystallography Open Database", "slab": {"atoms": 115, "thickness_A": 19.5, "surface_cell": {"a": 5.17, "b": 14.66, "gamma": 93.3}}}, "values": {"mean_surface_energy_J_per_m2": null, "ionisation_energy_eV": null, "electron_affinity_eV": null}, "ground_state": {"method": "r²SCAN+U", "program": "dft", "energy_above_hull_meV_per_atom": 0, "magnetic_order": "ferromagnetic", "kind_of_order_is_decided_in_this_method": false}, "notes_on_the_results": {"notes": ["The slab, or the cell that it's set against, may not have kept the crystal's state of spins and orbitals, since the slab has under a quarter of that cell's gap. So its figures are unreliable, and none is given as a value.", "In the slab's middle, the orbitals that have a U started from the crystal's own filling. Near its faces they went on from a thinner slab's, which had started from that too. The free atoms were slightly shaken. Some or all of the outer Mn ions ended in another filling than the crystal's. The outer ions' other fillings weren't searched, and one may lie lower.", "The remaining notes are on the crystal's structure and ground state.", "The magnetic order is undecided, since the lowest states are too close to rank with confidence."], "on_the_method": {"known_error": "None applies, since it gives no value."}}, "run_times": {"this_property": ["The learned potential PET-OMat, first guess at the structure, which DFT may not use (23 atoms): 11 s on 4 vCPUs (AMD EPYC).", "The learned potential PET-OMat, screening and relaxations of candidate slabs, 6 runs: from 85 s (at most 96 atoms, 1 face) to 10 min (at most 96 atoms, 12 faces) on 16 vCPUs, summing to 38 min.", "r²SCAN+U single point, 34 runs (spin-polarised): from 16 s (23 atoms, 48 k-points) to 17 min (115 atoms, 44 k-points, cell with vacuum) on 16 vCPUs (AMD EPYC), summing to 2.8 h.", "r²SCAN+U single point, 6 runs (spin-polarised, cell with vacuum): from 12 min (115 atoms, 44 k-points) to 62 min (138 atoms, 44 k-points) on 32 vCPUs, summing to 2.4 h.", "r²SCAN+U relaxation in a fixed cell, 13 runs (spin-polarised): from 43 s (23 atoms, 56 k-points, 6 steps) to 18 min (115 atoms, 21 k-points, cell with vacuum, 8 steps) on 16 vCPUs (AMD EPYC), summing to 86 min.", "HSE06 single point with band energies (23 atoms, 30 k-points, bands at 3 k-points, spin-polarised): 90 s on 16 vCPUs (AMD EPYC).", "r²SCAN+U single point with band energies (23 atoms, 30 k-points, bands at 1 k-point, spin-polarised): 35 s on 4 vCPUs (AMD EPYC).", "r²SCAN+U single point with band energies, 2 runs (138 atoms, spin-polarised, cell with vacuum): 10 min (9 k-points, bands at 14 k-points) and 14 min (12 k-points, bands at 22 k-points) on 16 vCPUs (AMD EPYC).", "HSE06 single point, 2 runs (spin-polarised, cell with vacuum): 2.1 h (92 atoms, 4 k-points) and 3.0 h (69 atoms, 8 k-points) on 32 vCPUs (AMD EPYC).", "HSE06 single point, unfinished (92 atoms, 8 k-points, spin-polarised, cell with vacuum): 10 h on 32 vCPUs (AMD EPYC).", "Together these used 643 vCPU-hours.", "These runs were for 9 cuts of its faces together."]}}